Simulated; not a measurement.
{"subject": "Diffusion of S along the Σ5 (210)[001] symmetric tilt boundary of Al (fcc)", "series": ["Solutes and the host's own atoms diffusing along the Σ5 (210)[001] symmetric tilt boundary of Al (fcc), in which the moving element changes", "Diffusion of S along grain boundaries of Al (fcc), in which the boundary changes", "Diffusion of S along the Σ5 (210)[001] symmetric tilt boundary of metals, in which the host changes"], "method": "Plane-wave PAW r²SCAN, at a cutoff of 330 eV, with no spin–orbit coupling, zero-point energy, tunnelling or entropy. The periodic cell has 160 sites and one defect, 8.9 Å from its images. Its size is fixed, as are the atoms at its second boundary, 14.8 Å away. The perfect crystal's cell has 108 sites, and meshes that are about as dense. A learned potential proposed the defect's forms and the hops between them, some of several atoms at once, within about 4.5 Å of the boundary. An optimiser of ours then relaxed on r²SCAN's forces the forms that might be lowest, and the forms and saddles of the lowest routes, aiming at 0.03 eV/Å, on 4 k-points and with a Gaussian smearing of 0.25 eV. Those runs had no spin. It passed by those of the host's hops that the potential, corrected by the case's DFT results, put about 0.3 eV or more under their route's top. Hops in which atoms pass from site to site in a ring round the cell were left out. Each relaxed hop was traced from end to end, in steps that move no atom by more than about 1 Å, so a short one may have no points but its ends and its top. No frequencies were calculated. Each energy is a single point on 21 k-points, with a search for lower electronic states, extrapolated from a smearing of 0.15 eV. There the program solves a few k-points and interpolates to the rest, and the search's trials take a coarser mesh. The other methods are such single points on r²SCAN's deciding structures, on 21 k-points, scaled to their own volume of Al: PBEsol (300 eV, lengths × 1.0048) and RPBE (300 eV, lengths × 1.0177). Lengths, charges and moments are r²SCAN's. A route is a chain of hops that carries S on without end, at least partly along the named direction, and its migration barrier is its highest point over that defect's lowest form. A guest and its vacancy or extra atom travel together, within about half the cell's width, so routes on which they part are left out. Each activation energy counts from the lowest state in its own cell, so where the boundary binds the mover it can have a higher one than the crystal and still carry more. An activation energy adds the cost of forming that defect from the lowest state of S in the same cell, with the host's atoms taken from or given to the perfect crystal.", "known_errors": "In random cases without a gap, a second search, twice as hard and on another potential, changed the easiest direction's value by 0.03 eV on average (2% of the mean value), and by over 0.1 eV in 4 of 32, and the other direction's by 0.02 eV on average (1% of the mean value), and by over 0.1 eV in 3 of 32. In tests, mostly of metals' grain boundaries, a new search in a cell of about twice the area changed the easiest direction's value by 0.15 eV on average (8% of the mean value), and by over 0.1 eV in 7 of 12, and the other direction's by 0.13 eV on average (6% of the mean value), and by over 0.1 eV in 3 of 11. One ordered boundary or interface at 0 K isn't a real one, which is more disordered and has many routes.", "lab_check": "This sort missed its lab check, of activation energies in metals. Differences between guests in one metal were off by 0.41 eV, or 148% of their measured size. Differences between metals' self-diffusion were off by 0.50 eV, or 54% of their measured size. Most guests' measurements are of the triple product, which includes segregation, and were compared with the route's top over the guest in the perfect crystal. The median of three of our higher-energy boundaries stood for a polycrystal. Each was taken in its easiest direction, though a real polycrystal needs the harder ones too.", "clean_boundary": {"method": "r²SCAN", "crystal": "fcc", "sigma": 5, "disorientation_deg": 36.87, "energy_J_m2": 0.65, "excess_volume_A": 0.49, "work_of_separation_J_m2": 1.67, "roomiest_hole_radius_A": 2.34, "roomiest_hole_radius_in_the_bulk_A": 2.0, "repeat_in_coincidence_cells": 1, "found_by": "A search of 1,592 trials on interatomic potentials, ranked by the learned PET-MAD, varied the grains' slide, the boundary's number of atoms and its repeat, at the crystal's composition. r²SCAN relaxed the lowest candidates, and this is the lowest of those that ended soundly, or the simplest that ties with it."}, "in_the_perfect_crystal": [{"defect": "S on a site", "searched": {"PET-MAD": {"starts": 5, "forms": 1}, "r²SCAN": {"forms": 1}}, "forms": [{"form": "A", "S": {"neighbours_A": {"Al": [2.37, 2.38, 2.39]}, "next_atom_beyond_those_A": 2.93, "Voronoi_volume_A3": 16.3, "from_the_nearest_Al_site_A": 0.74}, "over_the_lowest_form_eV": {"r²SCAN": 0.0}}], "lowest_form_over_the_lowest_state_of_S_here_eV": {"r²SCAN": 0.0, "PBEsol": 0.0, "RPBE": 0.0}}, {"defect": "S in place of Al, with one Al vacancy", "searched": {"PET-MAD": {"starts": 20, "forms": 7, "paths": 142}, "r²SCAN": {"forms": 3, "paths": 7}}, "forms": [{"form": "A", "S": {"neighbours_A": {"Al": [2.46, 2.46, 2.46, 2.47]}, "next_atom_beyond_those_A": 3.09, "Voronoi_volume_A3": 19.3, "from_the_nearest_Al_site_A": 1.18}, "emptiest_Al_site_before_it_was_emptied": {"neighbours_A": {"Al": [2.82, 2.82, 2.82, 2.82, 2.82, 2.82, 2.82, 2.82, 2.82, 2.82, 2.82, 2.82]}, "next_atom_beyond_those_A": 3.99, "Voronoi_volume_A3": 15.9}, "nearest_atom_to_that_site_now_A": 1.64, "S_to_that_A": 1.64, "over_the_lowest_form_eV": {"r²SCAN": 0.0}}, {"form": "B", "S": {"neighbours_A": {"Al": [2.36, 2.37, 2.42]}, "next_atom_beyond_those_A": 2.95, "Voronoi_volume_A3": 16.4, "from_the_nearest_Al_site_A": 0.76}, "emptiest_Al_site_before_it_was_emptied": {"neighbours_A": {"Al": [2.82, 2.82, 2.82, 2.82, 2.82, 2.82, 2.82, 2.82, 2.82, 2.82, 2.82, 2.82]}, "next_atom_beyond_those_A": 3.99, "Voronoi_volume_A3": 15.9}, "nearest_atom_to_that_site_now_A": 2.62, "S_to_that_A": 4.6, "over_the_lowest_form_eV": {"r²SCAN": 0.53}}], "lowest_form_over_the_lowest_state_of_S_here_eV": {"r²SCAN": 0.16, "PBEsol": 0.33, "RPBE": 0.19}, "main_hops": [{"hop": 1, "between_forms": ["A", "B"], "atoms_that_move_A": [["Al", 2.59], ["S", 1.12]], "S_at_the_top": {"neighbours_A": {"Al": [2.41, 2.43, 2.46, 2.49, 2.65]}, "next_atom_beyond_those_A": 3.15, "Voronoi_volume_A3": 17.6}, "top_over_its_two_ends_eV": {"r²SCAN": [0.74, 0.22]}, "top_over_the_lowest_form_eV": {"r²SCAN": 0.74}}], "lowest_route_in_any_direction": {"hops_in_a_repeat": 10, "repeat_A": 2.83, "highest_hop": 1, "migration_barrier_eV": {"r²SCAN": 0.74, "PBEsol": 0.6, "RPBE": 0.56}}}, {"defect": "S as an interstitial, or on a site beside an interstitial Al atom", "searched": {"PET-MAD": {"starts": 63, "forms": 5, "paths": 233}, "r²SCAN": {"forms": 1, "paths": 5, "further_tops_looked_at": 6}}, "forms": [{"form": "A", "S": {"neighbours_A": {"Al": [2.2, 2.2, 2.2, 2.2]}, "next_atom_beyond_those_A": 3.33, "Voronoi_volume_A3": 14.2, "from_the_nearest_Al_site_A": 1.73}, "over_the_lowest_form_eV": {"r²SCAN": 0.0}}], "lowest_form_over_the_lowest_state_of_S_here_eV": {"r²SCAN": 1.22, "PBEsol": 1.06, "RPBE": 0.97}, "main_hops": [{"hop": 1, "between_forms": ["A", "A"], "atoms_that_move_A": [["S", 1.99]], "S_at_the_top": {"neighbours_A": {"Al": [2.19, 2.2, 2.37, 2.38]}, "next_atom_beyond_those_A": 2.73, "Voronoi_volume_A3": 13.3}, "top_over_its_two_ends_eV": {"r²SCAN": [0.37, 0.37]}, "top_over_the_lowest_form_eV": {"r²SCAN": 0.37}}], "lowest_route_in_any_direction": {"hops_in_a_repeat": 2, "repeat_A": 2.83, "highest_hop": 1, "migration_barrier_eV": {"r²SCAN": 0.37, "PBEsol": 0.28, "RPBE": 0.31}}}], "at_the_boundary": [{"defect": "S on a site", "searched": {"PET-MAD": {"starts": 21, "forms": 7}, "r²SCAN": {"forms": 2}}, "forms": [{"form": "A", "S": {"height_A": 0.57, "neighbours_A": {"Al": [2.29, 2.31, 2.49, 2.5]}, "next_atom_beyond_those_A": 3.29, "Voronoi_volume_A3": 18.8, "from_the_nearest_Al_site_A": 1.42}, "over_the_lowest_form_eV": {"r²SCAN": 0.0}}], "lowest_form_over_the_lowest_state_of_S_here_eV": {"r²SCAN": 0.0, "PBEsol": 0.0, "RPBE": 0.0}}, {"defect": "S in place of Al, with one Al vacancy", "searched": {"PET-MAD": {"starts": 115, "forms": 137, "paths": 811}, "r²SCAN": {"forms": 20, "paths": 21, "further_tops_looked_at": 27}}, "forms": [{"form": "A", "S": {"height_A": 0.0, "neighbours_A": {"Al": [2.29, 2.4, 2.41]}, "next_atom_beyond_those_A": 3.35, "Voronoi_volume_A3": 22.7, "from_the_nearest_Al_site_A": 1.72}, "emptiest_Al_site_before_it_was_emptied": {"height_A": 1.27, "neighbours_A": {"Al": [2.54, 2.73, 2.73, 2.73, 2.76, 2.78, 2.78, 2.94, 2.99, 2.99]}, "next_atom_beyond_those_A": 3.86, "Voronoi_volume_A3": 16.9}, "nearest_atom_to_that_site_now_A": 1.73, "S_to_that_A": 1.73, "over_the_lowest_form_eV": {"r²SCAN": 0.0}}, {"form": "B", "S": {"height_A": 0.02, "neighbours_A": {"Al": [2.38, 2.39, 2.4, 2.42]}, "next_atom_beyond_those_A": 3.14, "Voronoi_volume_A3": 18.9, "from_the_nearest_Al_site_A": 1.79}, "emptiest_Al_site_before_it_was_emptied": {"height_A": 1.27, "neighbours_A": {"Al": [2.54, 2.73, 2.73, 2.73, 2.76, 2.78, 2.78, 2.94, 2.99, 2.99]}, "next_atom_beyond_those_A": 3.86, "Voronoi_volume_A3": 16.9}, "nearest_atom_to_that_site_now_A": 2.24, "S_to_that_A": 3.45, "host_atoms_well_off_their_sites": 1, "over_the_lowest_form_eV": {"r²SCAN": 0.36}}, {"form": "C", "S": {"height_A": 0.68, "neighbours_A": {"Al": [2.29, 2.31, 2.47, 2.67]}, "next_atom_beyond_those_A": 3.16, "Voronoi_volume_A3": 18.5, "from_the_nearest_Al_site_A": 1.36}, "emptiest_Al_site_before_it_was_emptied": {"height_A": 1.27, "neighbours_A": {"Al": [2.54, 2.73, 2.73, 2.73, 2.76, 2.78, 2.78, 2.94, 2.99, 2.99]}, "next_atom_beyond_those_A": 3.86, "Voronoi_volume_A3": 16.9}, "nearest_atom_to_that_site_now_A": 1.65, "S_to_that_A": 3.93, "host_atoms_well_off_their_sites": 1, "over_the_lowest_form_eV": {"r²SCAN": 0.63}}, {"form": "D", "S": {"height_A": 0.47, "neighbours_A": {"Al": [2.37, 2.42, 2.42, 2.5]}, "next_atom_beyond_those_A": 3.17, "Voronoi_volume_A3": 19.5, "from_the_nearest_Al_site_A": 1.2}, "emptiest_Al_site_before_it_was_emptied": {"height_A": 1.27, "neighbours_A": {"Al": [2.54, 2.73, 2.73, 2.73, 2.76, 2.78, 2.78, 2.94, 2.99, 2.99]}, "next_atom_beyond_those_A": 3.86, "Voronoi_volume_A3": 16.9}, "nearest_atom_to_that_site_now_A": 1.53, "S_to_that_A": 3.66, "host_atoms_well_off_their_sites": 2, "over_the_lowest_form_eV": {"r²SCAN": 0.84}}, {"form": "E", "S": {"height_A": 0.92, "neighbours_A": {"Al": [2.35, 2.39, 2.44, 2.77, 2.92]}, "next_atom_beyond_those_A": 3.37, "Voronoi_volume_A3": 19.6, "from_the_nearest_Al_site_A": 0.92}, "emptiest_Al_site_before_it_was_emptied": {"height_A": 1.27, "neighbours_A": {"Al": [2.54, 2.73, 2.73, 2.73, 2.76, 2.78, 2.78, 2.94, 2.99, 2.99]}, "next_atom_beyond_those_A": 3.86, "Voronoi_volume_A3": 16.9}, "nearest_atom_to_that_site_now_A": 2.03, "S_to_that_A": 2.67, "host_atoms_well_off_their_sites": 1, "over_the_lowest_form_eV": {"r²SCAN": 0.86}}, {"form": "F", "S": {"height_A": 0.95, "neighbours_A": {"Al": [2.36, 2.44, 2.49, 2.71]}, "next_atom_beyond_those_A": 3.07, "Voronoi_volume_A3": 21.8, "from_the_nearest_Al_site_A": 0.97}, "emptiest_Al_site_before_it_was_emptied": {"height_A": 1.97, "neighbours_A": {"Al": [2.76, 2.78, 2.78, 2.83, 2.83, 2.86, 2.87, 2.88, 2.88, 2.93, 2.93]}, "next_atom_beyond_those_A": 3.93, "Voronoi_volume_A3": 17.5}, "nearest_atom_to_that_site_now_A": 2.24, "S_to_that_A": 2.24, "over_the_lowest_form_eV": {"r²SCAN": 0.88}}], "lowest_form_over_the_lowest_state_of_S_here_eV": {"r²SCAN": 0.01, "PBEsol": 0.15, "RPBE": 0.02}, "main_hops": [{"hop": 1, "between_forms": ["A", "one that isn't listed"], "atoms_that_move_A": [["Al", 4.23], ["S", 1.0]], "S_at_the_top": {"height_A": 0.08, "neighbours_A": {"Al": [2.3, 2.32, 2.44, 2.47]}, "next_atom_beyond_those_A": 3.41, "Voronoi_volume_A3": 19.5}, "top_over_the_lowest_form_eV": {"r²SCAN": 0.66}}, {"hop": 2, "between_forms": ["B", "C"], "atoms_that_move_A": [["S", 2.88], ["Al", 1.69], ["Al", 1.26]], "S_at_the_top": {"height_A": 0.12, "neighbours_A": {"Al": [2.36, 2.37, 2.51, 2.53, 2.74]}, "next_atom_beyond_those_A": 3.11, "Voronoi_volume_A3": 17.3}, "top_over_its_two_ends_eV": {"r²SCAN": [0.37, 0.1]}, "top_over_the_lowest_form_eV": {"r²SCAN": 0.73}}, {"hop": 3, "between_forms": ["one that isn't listed", "one that isn't listed"], "atoms_that_move_A": [["Al", 2.68], ["S", 0.81]], "S_at_the_top": {"height_A": 0.58, "neighbours_A": {"Al": [2.34, 2.44, 2.44, 2.66]}, "next_atom_beyond_those_A": 3.26, "Voronoi_volume_A3": 19.4}, "top_over_the_lowest_form_eV": {"r²SCAN": 0.97}}, {"hop": 4, "between_forms": ["F", "E"], "atoms_that_move_A": [["Al", 1.88]], "Al_at_the_top": {"height_A": 1.08, "neighbours_A": {"S": [2.33], "Al": [2.6, 2.64, 2.88, 2.9, 3.0]}, "next_atom_beyond_those_A": 3.37, "Voronoi_volume_A3": 20.2}, "top_over_its_two_ends_eV": {"r²SCAN": [0.12, 0.14]}, "top_over_the_lowest_form_eV": {"r²SCAN": 1.0}}, {"hop": 5, "between_forms": ["E", "one that isn't listed"], "atoms_that_move_A": [["Al", 1.5], ["S", 1.27]], "S_at_the_top": {"height_A": 0.62, "neighbours_A": {"Al": [2.33, 2.33]}, "next_atom_beyond_those_A": 2.68, "Voronoi_volume_A3": 20.0}, "top_over_the_lowest_form_eV": {"r²SCAN": 1.0}}, {"hop": 6, "between_forms": ["F", "D"], "atoms_that_move_A": [["Al", 1.46], ["Al", 1.38], ["S", 1.07]], "S_at_the_top": {"height_A": 0.61, "neighbours_A": {"Al": [2.34, 2.52, 2.65, 2.7, 2.83]}, "next_atom_beyond_those_A": 3.27, "Voronoi_volume_A3": 21.1}, "top_over_its_two_ends_eV": {"r²SCAN": [0.15, 0.18]}, "top_over_the_lowest_form_eV": {"r²SCAN": 1.03}}], "lowest_route_along_[001]": {"hops_in_a_repeat": 9, "repeat_A": {"[001]": 3.99, "[1-20]": 0.0}, "highest_hop": 2, "migration_barrier_eV": {"r²SCAN": 0.73, "PBEsol": 0.42, "RPBE": 0.56}}, "lowest_route_along_[1-20]": {"hops_in_a_repeat": 10, "repeat_A": {"[001]": 2.0, "[1-20]": 4.47}, "highest_hop": 6, "migration_barrier_eV": {"r²SCAN": 1.03, "PBEsol": 0.9, "RPBE": 0.89}}}, {"defect": "S as an interstitial, or on a site beside an interstitial Al atom", "searched": {"PET-MAD": {"starts": 121, "forms": 41, "paths": 1468}, "r²SCAN": {"forms": 9, "paths": 16, "further_tops_looked_at": 15}}, "forms": [{"form": "A", "S": {"height_A": 0.0, "neighbours_A": {"Al": [2.36, 2.41, 2.45, 2.45, 2.92]}, "next_atom_beyond_those_A": 3.53, "Voronoi_volume_A3": 18.7, "from_the_nearest_Al_site_A": 1.75}, "Al_atom_farthest_off_a_site": {"height_A": 0.01, "neighbours_A": {"Al": [2.53, 2.53, 2.6, 2.6, 2.61, 2.61, 2.7, 2.74, 2.83]}, "next_atom_beyond_those_A": 3.33, "Voronoi_volume_A3": 14.4, "from_the_nearest_Al_site_A": 2.26}, "S_to_that_A": 5.33, "host_atoms_well_off_their_sites": 2, "over_the_lowest_form_eV": {"r²SCAN": 0.0}}, {"form": "B", "S": {"height_A": 0.0, "neighbours_A": {"Al": [2.36, 2.41, 2.42, 2.47, 2.47]}, "next_atom_beyond_those_A": 3.49, "Voronoi_volume_A3": 17.0, "from_the_nearest_Al_site_A": 1.29}, "host_atoms_well_off_their_sites": 1, "over_the_lowest_form_eV": {"r²SCAN": 0.03}}, {"form": "C", "S": {"height_A": 0.62, "neighbours_A": {"Al": [2.29, 2.3, 2.49, 2.49]}, "next_atom_beyond_those_A": 3.29, "Voronoi_volume_A3": 18.9, "from_the_nearest_Al_site_A": 1.31}, "Al_atom_farthest_off_a_site": {"height_A": 0.02, "neighbours_A": {"Al": [2.54, 2.55, 2.6, 2.6, 2.6, 2.62, 2.7, 2.79, 2.81]}, "next_atom_beyond_those_A": 3.27, "Voronoi_volume_A3": 14.5, "from_the_nearest_Al_site_A": 2.26}, "S_to_that_A": 5.74, "host_atoms_well_off_their_sites": 1, "over_the_lowest_form_eV": {"r²SCAN": 0.07}}, {"form": "D", "S": {"height_A": 0.82, "neighbours_A": {"Al": [2.29, 2.33, 2.44, 2.44]}, "next_atom_beyond_those_A": 3.31, "Voronoi_volume_A3": 18.1, "from_the_nearest_Al_site_A": 1.49}, "Al_atom_farthest_off_a_site": {"height_A": 0.15, "neighbours_A": {"Al": [2.51, 2.58, 2.63, 2.66, 2.67, 2.68, 2.88, 2.91, 3.03]}, "next_atom_beyond_those_A": 3.34, "Voronoi_volume_A3": 16.2, "from_the_nearest_Al_site_A": 2.2}, "S_to_that_A": 3.34, "host_atoms_well_off_their_sites": 1, "over_the_lowest_form_eV": {"r²SCAN": 0.18}}, {"form": "E", "S": {"height_A": 0.0, "neighbours_A": {"Al": [2.3, 2.42, 2.42, 2.55, 2.56]}, "next_atom_beyond_those_A": 3.09, "Voronoi_volume_A3": 16.8, "from_the_nearest_Al_site_A": 1.2}, "host_atoms_well_off_their_sites": 1, "over_the_lowest_form_eV": {"r²SCAN": 0.38}}], "lowest_form_over_the_lowest_state_of_S_here_eV": {"r²SCAN": 0.28, "PBEsol": 0.14, "RPBE": 0.16}, "main_hops": [{"hop": 1, "between_forms": ["B", "B"], "atoms_that_move_A": [["S", 2.48], ["Al", 1.23], ["Al", 1.23]], "S_at_the_top": {"height_A": 0.0, "neighbours_A": {"Al": [2.34, 2.35, 2.58, 2.59, 2.8, 2.81, 2.82, 2.82]}, "next_atom_beyond_those_A": 3.25, "Voronoi_volume_A3": 14.9}, "top_over_its_two_ends_eV": {"r²SCAN": [0.3, 0.3]}, "top_over_the_lowest_form_eV": {"r²SCAN": 0.33}}, {"hop": 2, "between_forms": ["D", "E"], "atoms_that_move_A": [["Al", 2.22], ["S", 1.17]], "S_at_the_top": {"height_A": 0.9, "neighbours_A": {"Al": [2.31, 2.32, 2.38, 2.42, 2.79]}, "next_atom_beyond_those_A": 3.31, "Voronoi_volume_A3": 17.0}, "top_over_its_two_ends_eV": {"r²SCAN": [0.39, 0.2]}, "top_over_the_lowest_form_eV": {"r²SCAN": 0.58}}], "lowest_route_along_[001]": {"hops_in_a_repeat": 2, "repeat_A": {"[001]": 3.99, "[1-20]": 0.0}, "highest_hop": 1, "migration_barrier_eV": {"r²SCAN": 0.33, "PBEsol": 0.11, "RPBE": 0.26}}, "lowest_route_along_[1-20]": {"hops_in_a_repeat": 4, "repeat_A": {"[001]": 2.0, "[1-20]": 4.47}, "highest_hop": 2, "migration_barrier_eV": {"r²SCAN": 0.58, "PBEsol": 0.5, "RPBE": 0.48}}}], "result": {"in the perfect crystal": {"carried_in_r²SCAN_by": "S in place of Al, with one Al vacancy", "activation_energy_eV": {"r²SCAN": 0.9, "PBEsol": 0.93, "RPBE": 0.76}}, "along [001]": {"carried_in_r²SCAN_by": "S as an interstitial, or on a site beside an interstitial Al atom", "activation_energy_eV": {"r²SCAN": 0.62, "PBEsol": 0.25, "RPBE": 0.42}}, "along [1-20]": {"carried_in_r²SCAN_by": "S as an interstitial, or on a site beside an interstitial Al atom", "activation_energy_eV": {"r²SCAN": 0.86, "PBEsol": 0.64, "RPBE": 0.65}}, "segregation_energy_eV_negative_if_bound": {"r²SCAN": -1.31, "PBEsol": -0.88, "RPBE": -0.95}, "easiest_top_over_the_lowest_state_in_the_perfect_crystal_eV": {"r²SCAN": -0.7, "PBEsol": -0.63, "RPBE": -0.53}, "easiest_direction_less_the_perfect_crystal_eV": {"r²SCAN": -0.29, "PBEsol": -0.69, "RPBE": -0.33}, "agreement": "The methods agree on the sign. In r²SCAN, PBEsol and RPBE the activation energy is lower along the boundary. They span 0.40 eV, or 58% of the largest.", "with_the_segregation_energy_counted": {"about": "That difference plus the segregation energy is the change in the activation energy of the flux of S, while it's dilute and in equilibrium with the perfect crystal. A strongly bound one soon fills its sites, and then gains less.", "easiest_direction_less_the_perfect_crystal_eV": {"r²SCAN": -1.6, "PBEsol": -1.57, "RPBE": -1.28}, "agreement": "The methods agree on the sign. In r²SCAN, PBEsol and RPBE that flux has a lower activation energy along the boundary. They span 0.32 eV, or 20% of the largest."}, "log10_rates": {"about": "The common logarithm of (kT/h) exp(−E/kT), per second, with that activation energy as E. The prefactor is assumed, and entropies and correlation are left out, so it may be off by a few powers of ten.", "at_100_C": {"easiest direction": {"r²SCAN": 4.5, "PBEsol": 9.5, "RPBE": 7.2, "spread": 5.0}, "perfect crystal": {"r²SCAN": 0.7, "PBEsol": 0.3, "RPBE": 2.6, "spread": 2.3}}, "at_400_C": {"easiest direction": {"r²SCAN": 8.5, "PBEsol": 11.3, "RPBE": 10.0, "spread": 2.8}, "perfect crystal": {"r²SCAN": 6.4, "PBEsol": 6.2, "RPBE": 7.5, "spread": 1.3}}}}, "structures": {"of": "S as an interstitial, or on a site beside an interstitial Al atom, at the boundary, relaxed in r²SCAN", "cell_A": [[9.9866, 4.4662, 0.0], [0.0, 8.9323, 0.0], [0.0, 0.0, 29.5646]], "boundary_at_z_A": 14.78, "symbols": "Al Al Al Al Al Al Al Al Al Al Al Al Al Al Al Al Al Al Al Al Al Al Al Al Al Al Al Al Al Al Al Al Al Al Al Al Al Al Al Al Al Al Al Al Al Al Al Al Al Al Al Al Al Al Al Al Al Al Al Al Al Al Al Al Al Al Al Al Al Al Al Al Al Al Al Al Al Al Al Al Al Al Al Al Al Al Al Al Al Al Al Al Al Al Al Al Al Al Al Al Al Al Al Al Al Al Al Al Al Al Al Al Al Al Al Al Al Al Al Al Al Al Al Al Al Al Al Al Al Al Al Al Al Al Al Al Al Al Al Al Al Al Al Al Al Al Al Al Al Al Al Al Al Al Al Al Al Al Al Al S", "lowest_form_A": [[2.0, 0.94, 0.0], [2.0, 3.58, 1.27], [0.0, 1.78, 1.97], [0.0, 1.78, 27.6], [2.0, 3.58, 28.3], [4.0, 5.4, 0.0], [4.0, 8.05, 1.27], [2.0, 6.25, 1.97], [2.0, 6.25, 27.6], [4.0, 8.05, 28.3], [7.99, 5.4, 0.0], [7.99, 8.05, 1.27], [5.99, 6.25, 1.97], [5.99, 6.25, 27.6], [7.99, 8.05, 28.3], [5.99, 9.87, 0.0], [5.99, 12.52, 1.27], [4.0, 10.72, 1.97], [4.0, 10.72, 27.6], [5.99, 12.52, 28.3], [9.99, 9.87, 0.0], [9.99, 12.52, 1.27], [7.99, 10.72, 1.97], [7.99, 10.72, 27.6], [9.99, 12.52, 28.3], [2.0, 0.02, 2.89], [2.0, 2.66, 3.83], [-0.0, 0.89, 4.69], [0.0, 3.57, 5.57], [2.0, 1.77, 6.48], [0.01, -0.01, 7.37], [0.0, 2.66, 8.24], [2.02, 0.86, 9.16], [2.01, 3.55, 10.0], [0.02, 1.74, 10.87], [-0.0, 4.43, 11.78], [1.96, 2.71, 12.66], [0.11, 0.81, 13.45], [0.06, 3.5, 14.78], [0.1, 0.82, 16.13], [1.96, 2.72, 16.92], [-0.0, 4.44, 17.8], [0.02, 1.76, 18.7], [2.0, 3.56, 19.57], [2.02, 0.86, 20.41], [0.0, 2.67, 21.33], [0.01, -0.01, 22.2], [2.01, 1.78, 23.1], [-0.0, 3.57, 24.0], [0.0, 0.89, 24.88], [2.0, 2.66, 25.73], [2.0, 0.02, 26.67], [4.0, 4.48, 2.9], [3.99, 7.14, 3.83], [2.0, 5.36, 4.68], [2.0, 8.04, 5.58], [4.0, 6.24, 6.47], [2.0, 4.45, 7.35], [2.01, 7.13, 8.25], [4.0, 5.33, 9.14], [4.01, 8.0, 10.08], [2.02, 6.25, 10.9], [2.11, 8.9, 11.91], [4.0, 7.18, 12.92], [1.93, 5.33, 13.48], [2.57, 10.2, 14.79], [1.91, 5.34, 16.09], [4.0, 7.19, 16.67], [2.1, 8.92, 17.68], [2.02, 6.26, 18.67], [4.01, 8.02, 19.5], [3.99, 5.34, 20.43], [2.01, 7.14, 21.32], [2.0, 4.46, 22.21], [3.99, 6.24, 23.1], [2.0, 8.04, 23.99], [2.0, 5.36, 24.89], [4.0, 7.13, 25.74], [3.99, 4.48, 26.67], [7.99, 4.49, 2.89], [7.98, 7.13, 3.84], [5.99, 5.36, 4.68], [5.99, 8.04, 5.58], [7.98, 6.24, 6.47], [5.99, 4.44, 7.37], [5.99, 7.12, 8.25], [7.99, 5.33, 9.15], [7.98, 8.03, 9.97], [5.96, 6.22, 10.91], [5.96, 8.87, 11.88], [8.02, 7.16, 12.52], [5.88, 5.24, 13.47], [7.99, 6.03, 14.79], [5.87, 5.26, 16.11], [8.02, 7.17, 17.04], [5.96, 8.89, 17.7], [5.96, 6.24, 18.66], [7.98, 8.04, 19.6], [7.99, 5.34, 20.42], [5.99, 7.13, 21.32], [5.99, 4.45, 22.2], [7.99, 6.24, 23.1], [5.99, 8.04, 23.99], [5.99, 5.36, 24.88], [7.99, 7.13, 25.73], [7.99, 4.48, 26.67], [5.99, 8.95, 2.89], [5.99, 11.6, 3.83], [4.0, 9.83, 4.69], [4.0, 12.5, 5.58], [5.99, 10.7, 6.48], [4.0, 8.91, 7.37], [4.0, 11.58, 8.28], [5.99, 9.79, 9.15], [6.0, 12.48, 10.04], [4.02, 10.68, 10.97], [3.96, 13.35, 11.84], [5.98, 11.51, 12.78], [6.02, 7.93, 14.8], [3.84, 12.8, 14.8], [1.78, 7.73, 14.78], [5.98, 11.53, 16.78], [3.96, 13.36, 17.74], [4.03, 10.7, 18.59], [6.0, 12.49, 19.53], [5.99, 9.81, 20.42], [4.0, 11.59, 21.29], [3.99, 8.92, 22.2], [5.99, 10.71, 23.09], [3.99, 12.5, 23.98], [3.99, 9.82, 24.88], [6.0, 11.6, 25.73], [6.0, 8.95, 26.67], [9.99, 8.95, 2.89], [9.98, 11.6, 3.83], [7.99, 9.83, 4.68], [7.99, 12.51, 5.58], [9.99, 10.71, 6.47], [7.99, 8.92, 7.35], [8.0, 11.6, 8.25], [9.99, 9.81, 9.13], [10.01, 12.48, 10.04], [7.98, 10.7, 10.89], [7.98, 13.34, 11.86], [9.97, 11.58, 12.7], [8.05, 9.73, 13.49], [8.12, 12.26, 14.78], [8.05, 9.74, 16.08], [9.98, 11.6, 16.88], [7.97, 13.36, 17.71], [7.98, 10.72, 18.69], [10.01, 12.49, 19.53], [9.99, 9.82, 20.44], [8.0, 11.6, 21.32], [7.99, 8.93, 22.22], [9.99, 10.71, 23.1], [7.99, 12.51, 23.99], [7.99, 9.83, 24.89], [9.99, 11.6, 25.74], [9.99, 8.95, 26.67], [4.89, 10.63, 14.79]], "top_of_the_easiest_route_A": [[2.0, 0.94, 0.0], [2.0, 3.58, 1.27], [0.0, 1.78, 1.97], [0.0, 1.78, 27.6], [2.0, 3.58, 28.3], [4.0, 5.4, 0.0], [4.0, 8.05, 1.27], [2.0, 6.25, 1.97], [2.0, 6.25, 27.6], [4.0, 8.05, 28.3], [7.99, 5.4, 0.0], [7.99, 8.05, 1.27], [5.99, 6.25, 1.97], [5.99, 6.25, 27.6], [7.99, 8.05, 28.3], [5.99, 9.87, 0.0], [5.99, 12.52, 1.27], [4.0, 10.72, 1.97], [4.0, 10.72, 27.6], [5.99, 12.52, 28.3], [9.99, 9.87, 0.0], [9.99, 12.52, 1.27], [7.99, 10.72, 1.97], [7.99, 10.72, 27.6], [9.99, 12.52, 28.3], [2.0, 0.02, 2.89], [2.0, 2.66, 3.84], [0.0, 0.89, 4.69], [0.0, 3.57, 5.58], [2.0, 1.77, 6.48], [0.0, -0.02, 7.37], [0.0, 2.66, 8.26], [2.0, 0.87, 9.15], [2.01, 3.54, 10.07], [0.0, 1.77, 10.91], [-0.01, 4.4, 11.83], [1.99, 2.62, 12.79], [-0.04, 0.88, 13.5], [-0.02, 3.49, 14.79], [-0.06, 0.9, 16.07], [1.98, 2.65, 16.78], [-0.02, 4.43, 17.74], [-0.0, 1.79, 18.66], [2.0, 3.56, 19.51], [1.99, 0.89, 20.42], [0.0, 2.68, 21.31], [-0.0, -0.01, 22.2], [2.0, 1.78, 23.09], [-0.0, 3.58, 23.99], [-0.0, 0.89, 24.88], [2.0, 2.66, 25.73], [2.0, 0.01, 26.67], [4.0, 4.49, 2.9], [3.99, 7.13, 3.84], [2.0, 5.36, 4.69], [2.0, 8.04, 5.58], [4.0, 6.24, 6.48], [2.01, 4.45, 7.38], [1.99, 7.12, 8.26], [4.0, 5.33, 9.17], [4.0, 8.04, 9.96], [1.98, 6.22, 10.91], [2.0, 8.89, 11.87], [4.01, 7.15, 12.49], [1.94, 5.24, 13.5], [1.91, 8.16, 14.8], [1.93, 5.27, 16.08], [3.99, 7.18, 17.07], [1.99, 8.92, 17.71], [1.98, 6.25, 18.66], [4.0, 8.05, 19.61], [4.0, 5.35, 20.4], [1.99, 7.14, 21.32], [2.0, 4.46, 22.2], [3.99, 6.24, 23.09], [1.99, 8.04, 23.99], [2.0, 5.36, 24.88], [4.0, 7.13, 25.73], [3.99, 4.49, 26.67], [7.99, 4.49, 2.89], [7.99, 7.13, 3.83], [5.99, 5.36, 4.69], [6.0, 8.04, 5.58], [8.0, 6.24, 6.47], [5.99, 4.45, 7.38], [6.01, 7.12, 8.26], [8.0, 5.32, 9.15], [7.99, 8.0, 10.06], [6.03, 6.22, 10.91], [6.01, 8.89, 11.87], [7.96, 7.13, 12.81], [6.07, 5.24, 13.5], [6.11, 8.16, 14.78], [6.07, 5.26, 16.07], [7.96, 7.15, 16.77], [6.0, 8.92, 17.72], [6.01, 6.24, 18.66], [7.98, 8.02, 19.52], [8.0, 5.34, 20.42], [6.0, 7.13, 21.31], [5.99, 4.46, 22.19], [7.99, 6.24, 23.1], [5.99, 8.04, 23.99], [5.99, 5.36, 24.88], [7.99, 7.13, 25.74], [7.99, 4.48, 26.67], [5.99, 8.95, 2.89], [5.99, 11.6, 3.84], [3.99, 9.83, 4.68], [4.0, 12.5, 5.59], [6.0, 10.7, 6.48], [4.0, 8.92, 7.35], [4.0, 11.59, 8.27], [6.01, 9.8, 9.15], [6.01, 12.47, 10.06], [4.0, 10.7, 10.91], [4.0, 13.34, 11.87], [6.02, 11.56, 12.79], [4.0, 9.8, 13.5], [4.0, 12.34, 14.78], [3.99, 9.82, 16.08], [6.02, 11.58, 16.78], [4.0, 13.37, 17.71], [4.0, 10.72, 18.66], [5.99, 12.49, 19.51], [6.0, 9.82, 20.42], [4.0, 11.61, 21.3], [4.0, 8.93, 22.22], [5.99, 10.71, 23.09], [3.99, 12.51, 23.99], [3.99, 9.83, 24.89], [5.99, 11.6, 25.73], [5.99, 8.95, 26.67], [9.99, 8.95, 2.9], [9.99, 11.6, 3.84], [7.98, 9.82, 4.68], [7.99, 12.5, 5.58], [9.99, 10.7, 6.47], [7.99, 8.91, 7.37], [8.0, 11.6, 8.26], [9.99, 9.79, 9.15], [10.01, 12.47, 10.06], [8.01, 10.7, 10.91], [8.02, 13.33, 11.84], [10.04, 11.6, 12.81], [8.06, 9.82, 13.5], [8.04, 12.42, 14.79], [8.04, 9.83, 16.07], [10.02, 11.62, 16.78], [8.01, 13.36, 17.74], [8.0, 10.72, 18.66], [10.0, 12.49, 19.52], [9.98, 9.81, 20.42], [7.99, 11.61, 21.31], [7.99, 8.93, 22.2], [9.98, 10.71, 23.1], [7.99, 12.5, 23.99], [7.98, 9.82, 24.88], [9.99, 11.6, 25.73], [9.98, 8.95, 26.67], [4.01, 6.66, 14.78]]}, "run_times": ["search for forms and paths on the learned potential PET-MAD, 47 runs (107 to 161 atoms): 1 to 4,724 s each on 8 vCPUs (AMD EPYC 9755).", "search for forms and paths on the learned potential PET-MAD, 2 runs (159 to 161 atoms): 10,440 to 12,867 s each on 16 vCPUs (AMD EPYC 9755).", "force constants on the learned potential PET-MAD, from which DFT's optimiser starts, 25 runs (159 to 161 atoms): 60 to 453 s each on 8 vCPUs (AMD EPYC 9755).", "r²SCAN relaxations of forms, paths and saddles in the DFT code, 33 runs (159 to 161 atoms): 7 to 150 s each on one H100.", "r²SCAN single point, with a search for lower electronic states, in the DFT code, 27 runs (107 to 161 atoms): 13 to 40 s each on one H100.", "PBEsol stresses of the perfect crystal, for its lattice, in the DFT code (1 atoms): 4 s on 16 vCPUs (AMD EPYC).", "PBEsol single point, with a search for lower electronic states, in the DFT code, 14 runs (107 to 161 atoms): 11 to 50 s each on one H100.", "RPBE stresses of the perfect crystal, for its lattice, in the DFT code (1 atoms): 4 s on 16 vCPUs (AMD EPYC).", "RPBE single point, with a search for lower electronic states, in the DFT code, 14 runs (107 to 161 atoms): 11 to 21 s each on one H100.", "PBEsol single point, with a search for lower electronic states, in the DFT code (160 atoms): 111 s on 16 vCPUs (AMD EPYC).", "RPBE single point, with a search for lower electronic states, in the DFT code (160 atoms): 113 s on 16 vCPUs (AMD EPYC).", "r²SCAN relaxations of forms, paths and saddles in the DFT code, 20 runs (107 to 109 atoms): 35 to 1,046 s each on 8 vCPUs (AMD EPYC 9755).", "r²SCAN single point, with a search for lower electronic states, in the DFT code (108 atoms): 129 s on 16 vCPUs (Intel Xeon).", "PBEsol single point, with a search for lower electronic states, in the DFT code (108 atoms): 39 s on 8 vCPUs (AMD EPYC).", "RPBE single point, with a search for lower electronic states, in the DFT code (108 atoms): 50 s on 8 vCPUs (AMD EPYC)."]}